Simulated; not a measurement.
{"formula": "LaSb3O9", "space_group": "Cmcm", "property": "electronic permittivity and Born charges", "method": {"name": "HSE06 perturbation theory, with the ions held, on the structure from r²SCAN", "program": "dft", "known_error": "In our tests of HSE06 on 19 crystals without moments, the electronic permittivity was typically 2% from the measured one, and at worst 35% too low."}, "notes": ["Those differ slightly, which adds to the error of any difference between the runs, and can by itself fail a check.", "The indices and the reflectance, at normal incidence, hold well below the gap and above the vibrations, and the polarisability is by Clausius and Mossotti's relation. A single permittivity is a mean over directions, and the single index and the reflectance follow from the mean electronic permittivity. The principal indices are listed lowest first, and the birefringence is their spread.", "Tensors have x along a and y in the plane of a and b, and a Born tensor is that of the atom at its site's listed position, with a row for each direction of the field. An element's sites are numbered in the structure's order.", "The structure's stability wasn't tested in HSE06.", "The values leave out spin–orbit coupling.", "The remaining notes are on the crystal's structure and ground state.", "The gap in r²SCAN is typically 20 to 30% too narrow, by our tests."], "caution": "Some of these results are doubtful; see the notes after them.", "structure": {"cell": {"a": 6.556, "b": 8.894, "c": 11.816}, "sites": [["La", "4c", 0, 0.2552, 0.25], ["Sb", "4a", 0, 0, 0], ["Sb", "8f", 0, 0.3783, 0.5917], ["O", "4c", 0, 0.5607, 0.25], ["O", "8f", 0, 0.1638, 0.6151], ["O", "8f", 0, 0.3961, 0.074], ["O", "16h", 0.196, 0.112, 0.0984]], "relaxed_in": "r²SCAN", "starting_structure": "a measured one from the Crystallography Open Database"}, "values": {"electronic_permittivity": 3.73, "refractive_index": 1.93, "principal_refractive_indices": [1.899, 1.947, 1.951], "birefringence": 0.052, "reflectance_below_the_gap": 0.101, "electronic_polarisability_Å3_per_formula_unit": 19.6, "electronic_permittivity_tensor": [[3.61, 0, 0], [0, 3.79, 0], [0, 0, 3.81]], "born_charges_e": [{"site": "La", "mean": 4.35, "tensor": [[3.09, 0, 0], [0, 4.2, 0], [0, 0, 5.74]]}, {"site": "Sb1", "mean": 4.97, "tensor": [[5.0, 0, 0], [0, 5.69, -0.71], [0, 0.47, 4.22]]}, {"site": "Sb2", "mean": 4.92, "tensor": [[5.29, 0, 0], [0, 4.63, -0.15], [0, 0.39, 4.83]]}, {"site": "O1", "mean": -2.25, "tensor": [[-1.38, 0, 0], [0, -1.86, 0], [0, 0, -3.49]]}, {"site": "O2", "mean": -1.97, "tensor": [[-1.43, 0, 0], [0, -2.93, -0.61], [0, -0.54, -1.56]]}, {"site": "O3", "mean": -2.13, "tensor": [[-1.38, 0, 0], [0, -2.28, 0.3], [0, 0.14, -2.75]]}, {"site": "O4", "mean": -2.17, "tensor": [[-2.92, -0.24, -0.14], [-0.08, -1.72, -0.46], [-0.06, -0.52, -1.88]]}]}, "ground_state": {"method": "r²SCAN", "program": "dft", "energy_above_hull_meV_per_atom": 0, "magnetic_order": "none"}, "notes_on_the_results": {"notes": ["The field's k-mesh was a little too coarse. So HSE06's response is corrected by two thirds of the change that r²SCAN shows from that mesh to a converged one, since HSE06's electronic permittivity changed by about that share in our tests. Uncorrected, the mean electronic permittivity is 3.72.", "The remaining notes are on the crystal's structure and ground state.", "The crystal's relaxation began in space group P2_1/m with 26 atoms in the primitive cell, and ended within 0.03 Å of the higher symmetry of space group Cmcm."]}, "run_times": {"this_property": ["HSE06 single point (26 atoms, 16 k-points): 25 s on 16 vCPUs (AMD EPYC).", "HSE06 DFPT permittivity and Born charges with their ground state (26 atoms, 16 k-points): 18 min on 16 vCPUs (AMD EPYC).", "r²SCAN DFPT permittivity and Born charges with their ground state (26 atoms, 16 k-points): 2.1 min on 16 vCPUs (AMD EPYC).", "r²SCAN DFPT permittivity and Born charges with their ground state (26 atoms, 48 k-points, further k-points of its own for the field's response): 70 s on 16 vCPUs (AMD EPYC).", "Together these used 5.8 vCPU-hours."]}}